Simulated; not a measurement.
{"formula": "Sc3CO2", "space_group": "Immm", "property": "orbital make-up of the electronic states", "method": {"name": "r²SCAN, with Löwdin's projections of the states", "program": "our DFT code", "known_error": "In our tests on 61 crystals, our DFT code and VASP agreed within 0.05 eV on a centre and 1 point on a share nine times in ten, but another choice of orbitals often changes a share by 10 to 60% of itself, and typically moves a centre by 0.1 eV, or by 0.3 for an early metal's d and 0.7 for a metal's p."}, "notes": ["Our DFT code projects the states on free atoms' orbitals, made orthogonal by Löwdin's method, and our own script averages over energy, so counts and shares are approximate.", "A shell's centre is the mean energy of the middle 80% of its filled states, over all its element's atoms, and its marks are the means around their 10% and 90% points. Its count includes its share of the bonds, so a formally empty shell has one too.", "What a shell has below the lowest energy that is counted, as in the 2s bands of N, O and F, is left out, so its count can be short.", "Energies are from the Fermi level, and states are counted down to −12 eV. A shell may have gaps between its marks, so its centre is a mean and needn't be a level. Weight in a distant band can pull a mark far out, and the centre too.", "Densities of states are of both spins, and are converged to about 5%, except beside narrow peaks and in dips. Those at the Fermi level are averaged over about 0.1 eV, so beside a steep edge they take in its tail.", "The rest of the states lies in shells that aren't named, such as most elements' outer s, or in no orbital, as between the atoms. Most metals' empty p shells aren't projected on, so their neighbours' counts and shares take in part of that weight.", "The d shell of Sc is wide enough to take in part of the neighbours' states, so its weight in the filled states and at the Fermi level can be too high."], "structure": {"cell": {"a": 3.204, "b": 4.502, "c": 9.614}, "sites": [["Sc", "2a", 0, 0, 0], ["Sc", "4i", 0, 0, 0.3391], ["C", "2d", 0.5, 0, 0.5], ["O", "4j", 0.5, 0, 0.1668]], "relaxed_in": "r²SCAN", "starting_structure": "a calculated one from the Alexandria database"}, "values": {"filled_shells": {"Sc 3d": {"electrons_per_atom": 1.6, "centre_eV": -4.09, "lower_mark_eV": -8.3, "upper_mark_eV": -0.6}, "C 2p": {"electrons_per_atom": 3.5, "centre_eV": -2.97, "lower_mark_eV": -4.1, "upper_mark_eV": -2.2}, "O 2p": {"electrons_per_atom": 5.0, "centre_eV": -6.53, "lower_mark_eV": -7.4, "upper_mark_eV": -5.7}}, "states_at_the_fermi_level_per_eV_per_atom": 0.22, "mean_states_per_eV_per_atom_in_ranges_from_the_fermi_level": {"−1.5 to 0 eV": 0.11, "−0.3 to 0 eV": 0.2, "0 to 0.3 eV": 0.25, "0 to 1.5 eV": 0.36}, "shares_at_the_fermi_level_percent": {"Sc 3d": 87, "O 2p": 6, "C 2p": 5, "the rest": 2}, "states_at_the_fermi_level_per_eV_per_atom_of_its_element": {"Sc 3d": 0.39, "C 2p": 0.063, "O 2p": 0.038}}, "ground_state": {"method": "r²SCAN", "program": "our DFT code", "energy_above_hull_meV_per_atom": 0, "magnetic_order": "none"}, "notes_on_the_results": {"notes": ["Within 1.5 eV of the Fermi level the density of states, per eV and atom and averaged over about 0.1 eV, is highest (0.46) at the upper end of that range. Within 1.5 eV of the Fermi level it is lowest (0.021) at the lower end of that range."]}, "run_times": {"this_property": ["Our DFT code, r²SCAN single point with density of states (6 atoms, 12×12×12 k-mesh, 22×22×22 k-mesh for the density of states): 17 s on 16 vCPUs (AMD EPYC)."]}}